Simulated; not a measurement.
{"formula": "Ca3SiO5", "space_group": "R3m", "property": "elastic stiffness", "method": {"name": "r²SCAN, from the stresses under strains of about 1% with the atoms relaxed, at 0 K", "program": "dft", "known_error": "In our tests of r²SCAN on semiconductors and insulators without moments, the bulk modulus was typically 6% from the measured one (167 crystals), and the shear modulus 4%, mostly too high (57)."}, "notes": ["The constants are the independent ones, in Voigt's notation, with x along a and y in the plane of a and b.", "The first three moduli are a polycrystal's, as Hill's means of Reuss's and Voigt's bounds, and they give the sound speeds and the Debye temperature. The hydrostatic bulk modulus is a single crystal's, in the limit of zero pressure. The minimum conductivity is Cahill's estimate of what vibrations alone would carry in the same solid fully disordered, at high temperature, and isn't the crystal's.", "An elastically stable crystal can still have unstable vibrations.", "The remaining notes are on the crystal's structure and ground state.", "The gap in r²SCAN is typically 20 to 30% too narrow, by our tests."], "values": {"bulk_modulus_GPa": 108, "shear_modulus_GPa": 54.2, "young_modulus_GPa": 139, "poisson_ratio": 0.29, "elastically_stable": true, "elastic_constants_GPa": {"C11": 199, "C12": 86.9, "C13": 60.2, "C33": 172, "C44": 48.3, "C14": -3.4}, "density_g_per_cm3": 3.09, "hydrostatic_bulk_modulus_GPa": 108, "bulk_modulus_bounds_GPa": [108, 109], "shear_modulus_bounds_GPa": [53.7, 54.7], "universal_anisotropy_index": 0.11, "bulk_over_shear_modulus": 2.0, "young_moduli_along_x_y_z_GPa": [153, 153, 146], "linear_compressibilities_along_x_y_z_per_TPa": [2.67, 2.67, 3.96], "longitudinal_sound_speed_km_per_s": 7.64, "transverse_sound_speed_km_per_s": 4.18, "mean_sound_speed_km_per_s": 4.67, "debye_temperature_K": 582, "minimum_lattice_thermal_conductivity_W_per_m_K": 1.6}, "measured": ["Measured on Ca3SiO5 (phase not stated): Young's modulus 135 GPa.", "Measured: density 3.224 g/cm³ (hexagonal).", "Measured: density 3.02 g/cm³ (hatrurite, X-ray density)."], "structure": {"cell": {"a": 7.119, "c": 25.142}, "sites": [["Ca", "9b", 0.1504, 0.8496, 0], ["Ca", "9b", 0.1663, 0.8337, 0.7769], ["Ca", "9b", 0.1829, 0.8171, 0.5547], ["Si", "3a", 0, 0, 0.2239], ["Si", "3a", 0, 0, 0.4379], ["Si", "3a", 0, 0, 0.6587], ["O", "3a", 0, 0, 0.059], ["O", "3a", 0, 0, 0.1595], ["O", "3a", 0, 0, 0.3721], ["O", "3a", 0, 0, 0.5928], ["O", "3a", 0, 0, 0.8294], ["O", "3a", 0, 0, 0.945], ["O", "9b", 0.1239, 0.8761, 0.6816], ["O", "9b", 0.125, 0.875, 0.4599], ["O", "9b", 0.208, 0.792, 0.9109]], "relaxed_in": "r²SCAN", "starting_structure": "a calculated one from the Materials Project"}, "ground_state": {"method": "r²SCAN", "program": "dft", "energy_above_hull_meV_per_atom": 52, "magnetic_order": "none"}, "notes_on_the_results": {"notes": ["The remaining notes are on the crystal's structure and ground state.", "Another structure of this formula, one from the Materials Project in space group P-1, lies 36 meV per atom below the crystal."]}, "run_times": {"this_property": ["r²SCAN relaxation in a fixed cell for the elastic constants, 5 runs (27 atoms, 4×4×4 k-mesh): from 30 s (3 steps) to 2.2 min (7 steps) on 16 vCPUs, summing to 6.2 min."]}}